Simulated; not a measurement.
{"series": "La on C's site in diamond, at each charge, as a scatterer of heat", "what_changes": "the charge", "about": "These values are gathered from the members' own records, and the series may have further members that aren't given here. A pair of members is compared in the methods that have both. The methods disagree on it if two put it in opposite orders, each by more than any stated margin, and it's otherwise too close to tell if one is within that margin. Signs are counted likewise. A percentage is null where the mean size is within the margin. Agreement between methods doesn't show that they're right.", "quantities": [{"quantity": "the thermal resistivity that 1e20 defects per cm³ add at 300 K, in m K/kW", "methods_and_checks": ["Each value is from VASP's force constants in that method, our T-matrix for one defect, and phono3py's Boltzmann equation, with our own sum over the three lowest branches. HSE06 and PBEsol take part of their force constants from r²SCAN, so the three aren't independent. Scattering by free carriers is left out, and for dopants that give them the measured added resistivity is typically four times r²SCAN's. For other impurities r²SCAN's is typically off by a factor of 1.6, either way. Both missed our pass mark of 1.5. Defects nearly always lower the conductivity, so the tally of signs says little here."], "members": [{"member": "a charge of +1", "r²SCAN": 2.34, "HSE06": 2.16, "PBEsol": 2.29}, {"member": "a charge of 0", "note": "It's rough in every method, for a reason that its own record gives.", "r²SCAN": 2.35, "HSE06": 2.19, "PBEsol": 2.29}, {"member": "a charge of −1", "r²SCAN": 2.23, "HSE06": 2.03, "PBEsol": 2.18}], "agreement": {"all methods": {"on_each_member's_sign": {"agree": 3, "disagree": 0}, "on_each_pair's_order": {"agree": 2, "disagree": 0, "too_close_to_tell": 1}}, "HSE06 against r²SCAN": {"on_each_member's_sign": {"agree": 3, "disagree": 0}, "on_each_pair's_order": {"agree": 3, "disagree": 0}, "mean_difference": -0.18, "mean_absolute_difference_as_percent_of_the_mean_size": 7.8, "mean_absolute_difference_in_changes_between_members_as_percent_of_their_mean_size": 33.3}, "PBEsol against r²SCAN": {"on_each_member's_sign": {"agree": 3, "disagree": 0}, "on_each_pair's_order": {"agree": 2, "disagree": 0, "too_close_to_tell": 1}, "mean_difference": -0.0533, "mean_absolute_difference_as_percent_of_the_mean_size": 2.3, "mean_absolute_difference_in_changes_between_members_as_percent_of_their_mean_size": 8.3}}}, {"quantity": "the fall in the conductivity, as a mean over directions, at 300 K with 1e20 defects per cm³, in per cent", "methods_and_checks": ["Each value is from VASP's force constants in that method, our T-matrix for one defect, and phono3py's Boltzmann equation, with our own sum over the three lowest branches. HSE06 and PBEsol take part of their force constants from r²SCAN, so the three aren't independent. Scattering by free carriers is left out, and for dopants that give them the measured added resistivity is typically four times r²SCAN's. For other impurities r²SCAN's is typically off by a factor of 1.6, either way. Both missed our pass mark of 1.5. Defects nearly always lower the conductivity, so the tally of signs says little here."], "members": [{"member": "a charge of +1", "r²SCAN": 84.1, "HSE06": 84.4, "PBEsol": 83.6}, {"member": "a charge of 0", "note": "It's rough in every method, for a reason that its own record gives.", "r²SCAN": 84.1, "HSE06": 84.6, "PBEsol": 83.6}, {"member": "a charge of −1", "r²SCAN": 83.4, "HSE06": 83.6, "PBEsol": 82.9}], "agreement": {"margin": 1.0, "all methods": {"on_each_member's_sign": {"agree": 3, "disagree": 0}, "on_each_pair's_order": {"agree": 0, "disagree": 0, "too_close_to_tell": 3}}, "HSE06 against r²SCAN": {"on_each_member's_sign": {"agree": 3, "disagree": 0}, "on_each_pair's_order": {"agree": 0, "disagree": 0, "too_close_to_tell": 3}, "mean_difference": 0.333, "mean_absolute_difference_as_percent_of_the_mean_size": 0.4, "mean_absolute_difference_in_changes_between_members_as_percent_of_their_mean_size": null}, "PBEsol against r²SCAN": {"on_each_member's_sign": {"agree": 3, "disagree": 0}, "on_each_pair's_order": {"agree": 0, "disagree": 0, "too_close_to_tell": 3}, "mean_difference": -0.5, "mean_absolute_difference_as_percent_of_the_mean_size": 0.6, "mean_absolute_difference_in_changes_between_members_as_percent_of_their_mean_size": null}}}, {"quantity": "the guest's mean stiffness against being moved alone, as a change in per cent from that of the atom that it replaces", "methods_and_checks": ["Each value is from VASP's force constants in that method, our T-matrix for one defect, and phono3py's Boltzmann equation, with our own sum over the three lowest branches. HSE06 and PBEsol take part of their force constants from r²SCAN, so the three aren't independent. Scattering by free carriers is left out, and for dopants that give them the measured added resistivity is typically four times r²SCAN's. For other impurities r²SCAN's is typically off by a factor of 1.6, either way. Both missed our pass mark of 1.5."], "members": [{"member": "a charge of +1", "r²SCAN": 4.0, "HSE06": 3.0, "PBEsol": 0.0}, {"member": "a charge of 0", "note": "It's rough in every method, for a reason that its own record gives.", "r²SCAN": -15.0, "HSE06": -14.0, "PBEsol": -18.0}, {"member": "a charge of −1", "r²SCAN": -24.0, "HSE06": -28.0, "PBEsol": -27.0}], "agreement": {"margin": 2.0, "all methods": {"on_each_member's_sign": {"agree": 2, "disagree": 0, "too_close_to_tell": 1}, "on_each_pair's_order": {"agree": 3, "disagree": 0}}, "HSE06 against r²SCAN": {"on_each_member's_sign": {"agree": 3, "disagree": 0}, "on_each_pair's_order": {"agree": 3, "disagree": 0}, "mean_difference": -1.33, "mean_absolute_difference_as_percent_of_the_mean_size": 14.0, "mean_absolute_difference_in_changes_between_members_as_percent_of_their_mean_size": 17.9}, "PBEsol against r²SCAN": {"on_each_member's_sign": {"agree": 2, "disagree": 0, "too_close_to_tell": 1}, "on_each_pair's_order": {"agree": 3, "disagree": 0}, "mean_difference": -3.33, "mean_absolute_difference_as_percent_of_the_mean_size": 23.3, "mean_absolute_difference_in_changes_between_members_as_percent_of_their_mean_size": 3.6}}}]}